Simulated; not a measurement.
{"formula": "Ti2O3", "space_group": "R-3c", "property": "the elastic constants, and the bulk, shear and Young's moduli, in a hybrid", "method": {"name": "small strains in a hybrid, starting from the crystal as relaxed in B3LYP", "program": "dft", "run_in": "B3LYP", "in_general": "The crystal is strained slightly along each independent direction, in the hybrid that relaxed it and its own magnetic order. Each cell's atoms are relaxed on a coarse k-mesh, and r²SCAN's change of stress on a fine one corrects for that, except in a magnetic or correlated insulator, or where a strain nearly closes r²SCAN's gap. The moduli are Hill's means at 0 K. The DFT code relaxes the crystal and each strained cell's atoms, and gives the stresses. Our own scripts combine them and fit the constants."}, "caution": "Some of these results are doubtful; see the notes after them.", "values": {"bulk_modulus_in_GPa": null, "shear_modulus_in_GPa": null, "Young's_modulus_in_GPa": null}, "structure": {"cell": {"a": 5.225, "c": 13.661}, "sites": [["Ti", "12c", 0, 0, 0.1534], ["O", "18e", 0.3109, 0, 0.25]], "relaxed_in": "B3LYP", "starting_structure": "a measured one from the Crystallography Open Database"}, "notes_on_the_results": {"notes": ["There are no reliable elastic constants in B3LYP. A strained cell lies 0.4 meV per atom lower than it would if its stress were linear in the strain, so the stresses give no reliable elastic constants. That can happen where a strain lets an open shell's orbitals or spins settle into another state, or where the crystal is near an instability.", "A linear fit to the stresses all the same gives, in GPa, C₁₁ = 326, C₁₂ = 130, C₁₃ = 131, C₃₃ = 281, C₄₄ = 58.3, C₁₄ = 3.1 (atoms relaxed under strains of about 1%, x along a and y in the plane of a and b, averaged over magnetic domains). Hill's mean of those gives a bulk modulus of 191 GPa and a shear modulus of 76.7 GPa. These numbers may be far off, and don't count as results."]}, "run_times": {"this_calculation": ["B3LYP relaxation in a fixed cell for the elastic constants, 9 runs (20 atoms, 75 k-points, spin-polarised): from 26 min (4 steps) to 2.3 h (6 steps) on 16 vCPUs, summing to 10 h."]}}